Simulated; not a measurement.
{"formula": "NaScP2S6", "space_group": "Fdd2", "property": "orbital make-up of the electronic states", "method": {"name": "r²SCAN, with Löwdin's projections of the states", "program": "our DFT code", "known_error": "In our tests on 61 crystals, our DFT code and VASP agreed within 0.05 eV on a centre and 1 point on a share nine times in ten, but another choice of orbitals often changes a share by 10 to 60% of itself, and typically moves a centre by 0.1 eV, or by 0.3 for an early metal's d and 0.7 for a metal's p."}, "notes": ["Our DFT code projects the states on free atoms' orbitals, made orthogonal by Löwdin's method, and our own script averages over energy, so counts and shares are approximate.", "A shell's centre is the mean energy of the middle 80% of its filled states, over all its element's atoms, and its marks are the means around their 10% and 90% points. Its count includes its share of the bonds, so a formally empty shell has one too.", "Energies are from the valence-band top, and states are counted down to −17 eV. A shell may have gaps between its marks, so its centre is a mean and needn't be a level. Weight in a distant band can pull a mark far out, and the centre too.", "The shares of the highest filled and the lowest empty state are means over any states that are degenerate with them. Those within 0.3 eV can differ, since a flatter band nearby can outweigh that state.", "The rest of the states lies in shells that aren't named, such as most elements' outer s, or in no orbital, as between the atoms. Most metals' empty p shells aren't projected on, so their neighbours' counts and shares take in part of that weight.", "The d shell of Sc is wide enough to take in part of the neighbours' states, so its weight in the filled states can be too high.", "The remaining notes are on the crystal's structure and ground state.", "The gap in r²SCAN is typically 20 to 30% too narrow, by our tests."], "structure": {"cell": {"a": 8.277, "b": 11.262, "c": 21.775}, "sites": [["Na", "8a", 0, 0, 0], ["Sc", "8a", 0, 0, 0.3351], ["P", "16b", 0.1093, 0.4421, 0.6731], ["S", "16b", -0.0024, 0.2712, 0.8489], ["S", "16b", 0.0259, 0.2356, 0.5026], ["S", "16b", 0.0258, 0.2733, 0.667]], "relaxed_in": "r²SCAN", "starting_structure": "a calculated one from the Open Quantum Materials Database"}, "values": {"filled_shells": {"Sc 3d": {"electrons_per_atom": 1.6, "centre_eV": null, "lower_mark_eV": null, "upper_mark_eV": -0.6}, "P 3p": {"electrons_per_atom": 2.9, "centre_eV": null, "lower_mark_eV": null, "upper_mark_eV": -2.8}, "S 3p": {"electrons_per_atom": 4.6, "centre_eV": -1.9, "lower_mark_eV": -5.1, "upper_mark_eV": -0.3}}, "shares_within_0.3_eV_of_the_valence_band_top_percent": {"S 3p": 93, "P 3p": 2, "Sc 3d": 1, "the rest": 3}, "shares_within_0.3_eV_of_the_conduction_band_bottom_percent": {"Sc 3d": 68, "S 3p": 15, "P 3p": 5, "the rest": 13}, "shares_of_the_highest_filled_state_percent": {"S 3p": 93, "P 3p": 3, "the rest": 4}, "shares_of_the_lowest_empty_state_percent": {"Sc 3d": 62, "S 3p": 18, "P 3p": 5, "the rest": 15}}, "ground_state": {"method": "r²SCAN", "program": "our DFT code", "energy_above_hull_meV_per_atom": 0, "magnetic_order": "none"}, "notes_on_the_results": {"notes": ["Part of Sc 3d lies far down, among the s bands, which pull its lower mark down to −9.0 eV, and can pull its centre too, which comes out at −2.22 eV, so neither is given as a value.", "Part of P 3p lies far down, among the s bands, which pull its lower mark down to −12.5 eV, and can pull its centre too, which comes out at −6.83 eV, so neither is given as a value."]}, "run_times": {"this_property": ["Our DFT code, r²SCAN single point with density of states (20 atoms, 4×4×4 k-mesh, 9×9×9 k-mesh for the density of states): 72 s on 16 vCPUs (AMD EPYC)."]}}